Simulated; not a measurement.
{"formula": "Ba2InSbSe5", "space_group": "Cmc2_1", "property": "relaxed structure and ground state", "method": {"name": "vdW-DF-cx", "program": "VASP 6.6.1", "in_general": "The crystal is relaxed with density functional theory in VASP, a plane-wave PAW code, using vdW-DF-cx, a nonlocal van der Waals functional, with spin. DFT starts from a learned potential's guess (PET-MAD or PET-OMat) where that lies near the starting structure, and from the starting structure too where the guess goes far. A few collinear magnetic orders are tried wherever a moment survives, and the relaxation keeps the starting symmetry unless such an order lowers it. All this is at 0 K, for perfectly ordered crystals, without zero-point energy, spin–orbit coupling or a Hubbard U. VASP gives the energies, forces and stresses, and our own optimiser moves the atoms and the cell, with the stress corrected for the finite cutoff."}, "structure": {"cell": {"a": 4.297, "b": 18.885, "c": 13.019}, "sites": [["Ba", "4a", 0, 0.1143, 0], ["Ba", "4a", 0, 0.1292, 0.3776], ["In", "4a", 0, 0.4398, 0.2423], ["Sb", "4a", 0, 0.2172, 0.6668], ["Se", "4a", 0, 0.0453, 0.6274], ["Se", "4a", 0, 0.2846, 0.0239], ["Se", "4a", 0, 0.3092, 0.324], ["Se", "4a", 0, 0.3566, 0.6866], ["Se", "4a", 0, 0.496, 0.9162]], "relaxed_in": "vdW-DF-cx", "starting_structure": "a measured one from the Crystallography Open Database", "before_relaxation": {"space_group": "Cmc2_1", "cell": {"a": 4.305, "b": 18.968, "c": 13.034}, "sites": [["Ba", "4a", 0, 0.1133, 0], ["Ba", "4a", 0, 0.128, 0.3789], ["In", "4a", 0, 0.4389, 0.238], ["Sb", "4a", 0, 0.2205, 0.6642], ["Se", "4a", 0, 0.0442, 0.6281], ["Se", "4a", 0, 0.2834, 0.0225], ["Se", "4a", 0, 0.3099, 0.3173], ["Se", "4a", 0, 0.3561, 0.6868], ["Se", "4a", 0, 0.4982, 0.9101]]}}, "values": {"volume_Å3_per_atom": 29.35, "density_g_per_cm3": 5.7, "formation_energy_eV_per_atom": -1.222, "band_gap_eV": 0.73, "least_direct_gap_eV": 1.15, "magnetic_order": "none"}, "measured": ["Measured at 153 K: a = 4.305 Å, b = 18.968 Å and c = 13.034 Å (Hao et al., Journal of Solid State Chemistry, 2012; COD 1562734). The relaxed volume is 0.7% smaller. In the measured cell, the relaxed fractional coordinates put every atom within 0.07 Å of its measured place."], "notes_on_the_results": {"notes": ["Relaxed Ba₂InSbSe₅: space group Cmc2_1, 18 atoms in the primitive cell, 29.35 Å³ per atom, 5.70 g/cm³", "Neighbours: Ba1 and Ba2 have 8 Se at 3.23 to 3.62 Å. In has 4 Se (1 at 2.57, 2 at 2.63 and 1 at 2.69 Å) [InSe₄ tetrahedron, angles 95 to 117°]. Sb has 6 Se at 2.65 to 3.29 Å [SbSe₆ octahedron, uneven bonds, angles 83 to 98°]. Se1 has 2 In at 2.63 Å (109° apart), 1 Sb at 3.29 Å and 2 Ba at 3.44 and 3.62 Å. Se2 has 2 Sb at 2.84 Å (98° apart) and 3 Ba (1 at 3.23 and 2 at 3.30 Å). Se3 has 1 In at 2.69 Å, 2 Sb at 3.01 Å and 3 Ba (2 at 3.46 and 1 at 3.47 Å). Se4 has 1 Sb at 2.65 Å and 4 Ba (2 at 3.29 and 2 at 3.30 Å). Se5 has 1 In at 2.57 Å and 4 Ba (2 at 3.23 and 2 at 3.29 Å). The shortest In–Sb distance is 3.79 Å.", "Formation energy: −1.222 eV per atom, from bcc Ba (space group Im-3m), tetragonal In (space group I4/mmm), rhombohedral Sb (space group R-3m) and trigonal Se (space group P3_121).", "Magnetism: no moments survive from a start with parallel spins.", "Band gap (vdW-DF-cx): 0.73 eV, indirect, from a point near k = (0.27, 1, 0) to Γ. The least direct gap is 1.15 eV, at Γ. Here k is in the reciprocal axes of the conventional cell."]}, "run_times": {"this_calculation": ["VASP, vdW-DF-cx single point, 2 runs (18 atoms): 95 s (10 k-points, spin-polarised, light settings) and 2.4 min (81 k-points) on 32 vCPUs (AMD EPYC).", "The learned potential PET-OMat, finite-difference Hessian to precondition DFT's relaxation (18 atoms): 10 s on 4 vCPUs (AMD EPYC).", "VASP, vdW-DF-cx relaxation (18 atoms, 20 k-points, 4 steps): 5.7 min on 32 vCPUs (AMD EPYC).", "VASP, vdW-DF-cx single point with band energies (18 atoms, 81 k-points, bands at 81 k-points): 11 min on 32 vCPUs (AMD EPYC).", "Together these used 11 vCPU-hours."]}}